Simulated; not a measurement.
{"formula": "NdVO4", "space_group": "I4_1/amd", "property": "relaxed structure and ground state", "method": {"name": "vdW-DF2", "program": "VASP 6.6.1", "in_general": "The crystal is relaxed with density functional theory in VASP, a plane-wave PAW code, using vdW-DF2, a nonlocal van der Waals functional, with spin. DFT starts from a learned potential's guess (PET-MAD or PET-OMat) where that lies near the starting structure, and from the starting structure too where the guess goes far. A few collinear magnetic orders are tried wherever a moment survives, and the relaxation keeps the starting symmetry unless such an order lowers it. All this is at 0 K, for perfectly ordered crystals, without zero-point energy, spin–orbit coupling or a Hubbard U. VASP gives the energies, forces and stresses, and our own optimiser moves the atoms and the cell, with the stress corrected for the finite cutoff.", "caveats": ["Holding 4f in the core can leave false steps in formation energy against La and Lu, which keep it in the valence. We haven't measured them in vdW-DF2. A frozen 4f shell overstates the lanthanides' contraction. In our r²SCAN tests against measured cells, insulators' volumes were typically 2% too large with Pr or Nd and 1 to 2% too small with Dy to Tm, against 0.5% too large with Y, La or Lu.", "Our PAW files hold the 4f electrons of Nd in the core, as those of a trivalent ion, so its 4f moments and levels are left out unless a method treats that shell by name."]}, "notes": ["Nd is calculated as trivalent, with its 4f electrons held in the core, so their moment and levels are left out.", "Holding 4f in the core can leave false steps in formation energy against La and Lu, which keep it in the valence. We haven't measured them in vdW-DF2. A frozen 4f shell overstates the lanthanides' contraction. In our r²SCAN tests against measured cells, insulators' volumes were typically 2% too large with Pr or Nd and 1 to 2% too small with Dy to Tm, against 0.5% too large with Y, La or Lu."], "structure": {"origin_choice": 2, "cell": {"a": 7.496, "c": 6.601}, "sites": [["Nd", "4a", 0, 0.75, 0.125], ["V", "4b", 0, 0.25, 0.375], ["O", "16h", 0, 0.0702, 0.207]], "relaxed_in": "vdW-DF2", "starting_structure": "a measured one from the Crystallography Open Database", "before_relaxation": {"space_group": "I4_1/amd", "origin_choice": 2, "cell": {"a": 7.33, "c": 6.43}, "sites": [["Nd", "4a", 0, 0.75, 0.125], ["V", "4b", 0, 0.25, 0.375], ["O", "16h", 0, 0.06, 0.225]]}}, "values": {"volume_Å3_per_atom": 15.45, "density_g_per_cm3": 4.64, "formation_energy_eV_per_atom": -3.357, "band_gap_eV": 2.76, "least_direct_gap_eV": 2.76, "magnetic_order_without_4f_moments": "none"}, "measured": ["Measured at an unlisted temperature: a = 7.330 Å and c = 6.430 Å (Milligan and Vernon, Journal of Physical Chemistry 56, 145, 1952; COD 1527827). The relaxed volume is 7.4% larger. In the measured cell, the relaxed fractional coordinates put every atom within 0.14 Å of its measured place."], "notes_on_the_results": {"notes": ["Relaxed NdVO₄: space group I4_1/amd, 12 atoms in the primitive cell, 15.45 Å³ per atom, 4.64 g/cm³", "Neighbours: Nd has 8 O (4 at 2.46 and 4 at 2.57 Å) [distorted NdO₈ triangular dodecahedron]. V has 4 O at 1.75 Å [VO₄ tetrahedron, angles 101 to 114°]. O has 1 V at 1.75 Å and 2 Nd at 2.46 and 2.57 Å. The shortest Nd–V distance is 3.30 Å.", "DFT ends in this structure both from the starting structure and from a learned potential's guess.", "Formation energy: −3.357 eV per atom, from double hcp Nd (space group P6_3/mmc), bcc V (space group Im-3m) and O₂ molecules.", "Magnetism: no moments survive from a start with parallel spins. Nd's 4f moment is left out, since its 4f electrons are held in the core.", "Band gap (vdW-DF2): 2.76 eV, direct, at Γ."]}, "run_times": {"this_calculation": ["The learned potential PET-OMat, first guess at the structure, which DFT may not use (12 atoms): 9 s on 4 vCPUs (AMD EPYC).", "VASP, vdW-DF2 single point, 3 runs (12 atoms): from 44 s (3×3×3 k-mesh, spin-polarised, light settings) to 89 s (5×5×5 k-mesh) on 16 vCPUs, summing to 3.3 min.", "The learned potential PET-OMat, finite-difference Hessian to precondition DFT's relaxation, 2 runs (12 atoms): 8 to 12 s each on 4 vCPUs.", "VASP, vdW-DF2 relaxation, 2 runs (12 atoms, 3×3×3 k-mesh): 2.3 min (5 steps) and 2.5 min (4 steps) on 16 vCPUs.", "VASP, vdW-DF2 single point with band energies (12 atoms, 45 k-points, bands at 79 k-points): 85 s on 16 vCPUs (AMD EPYC).", "Together these used 2.6 vCPU-hours."]}}